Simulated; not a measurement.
{"material": "amorphous SiO₂/largely crystalline HfO₂ with an oxide layer of 75% W and 25% Y", "family": "dipole layers between amorphous silica and largely crystalline hafnia", "design": {"dopant": "Y", "codopant": "W", "share": 75}, "added_cations_1e14_per_cm2": {"W": 5.44, "Y": 1.81}, "method": "Learned potentials made this structure. NEP89 quenched the two films, and PET-MAD relaxed them, and then, with every mass set to 25 u, melted the middle of the stack at 5000 K, held it at 3200 K for 4.5 ps, cooled it to 1400 K in 9 ps and then to 100 K, and relaxed it. r²SCAN at 500 eV (PAW, Γ point, dipole correction) then relaxed it for up to 12 steps, towards 0.12 eV/Å. Atoms tagged 0 stayed where the potentials put them, and those tagged 2 moved as one body. The undoped stacks' and crystalline oxides' values were calculated beforehand in the DFT code, with the same PAW files. A threshold shift is the vacuum step of a blank, which is the same stack with a layer of HfO₂, less this stack's.", "check_against_measurements": "This method missed its check: for six elements, differences between mean shifts were 0.32 V off, where 0.25 was allowed and predicting no change gives 0.44. That supports a large change's direction, and not its size. The other quantities are unchecked. No measured shift was compared for W. Measured with Y alone, in other stacks: −0.14 V for 0.1 nm of its oxide, and −0.22 V for 0.7 nm (Zheng et al., IEEE Transactions on Electron Devices, 2022).", "limits": "There is no silicon channel, gate metal or fixed charge, and the layer was put at the interface by hand. The potentials have no explicit long-range electrostatics. PET-MAD's energies favour large dipoles more than r²SCAN's do, so it probably exaggerates differences between layers. The slab's free faces can set its gap. The melt's height is fixed by an assumed volume for each oxide, which the added thickness mostly repeats.", "note": "This is one small glass. Its step scatters from glass to glass by 0.6 to 1.2 V, depending on the layer, so only the mean of many is a prediction. A state's shares are as the DFT code divides it among the atoms, and another division would give other shares.", "zero_of_the_shifts": "The blank only adds HfO₂ to HfO₂, which should shift nothing, yet its vacuum step lies 0.26 ± 0.05 V from that of the stack with no layer, for an unknown cause. So the zero of these shifts is unsure by about that much, and those from the blank were mostly more negative than the measured ones. This layer's mean shift is negative from the blank and positive from the stack with no layer, so the calculation doesn't show which way it moves a threshold.", "threshold_shift_of_all_cells_V": {"mean": -0.235, "standard_error": 0.076, "cells": 127, "mean_from_the_stack_with_no_layer": 0.027}, "r2SCAN": {"vacuum_step_hafnia_less_silica_eV": -0.781, "slab_gap_eV": 3.005, "highest_filled_state_shares": {"O": 0.95, "Si": 0.0, "Hf": 0.05, "W": 0.0, "Y": 0.0}, "lowest_empty_state_shares": {"O": 0.39, "Si": 0.01, "Hf": 0.01, "W": 0.57, "Y": 0.02}, "threshold_shift_V": -0.909, "largest_force_left_eV_per_angstrom": 0.089, "dopants": {"W": {"effective_coordination_number": 4.06, "oxygen_bond_angstrom": 1.799, "share_of_its_oxygens_on_Si": 0.12, "share_of_its_oxygens_on_Hf": 0.42}, "Y": {"effective_coordination_number": 4.83, "oxygen_bond_angstrom": 2.247, "share_of_its_oxygens_on_Si": 0.55, "share_of_its_oxygens_on_Hf": 0.0}}, "Si_O_Si_bridges": 45, "oxygens_on_one_Si": 6, "O_O_bonds": 0}, "structure_from_the_learned_potentials": {"cell_angstrom": [10.5, 10.5, 30.0], "elements": "O O O O O O O O O Si O O Si Si O Si Si Si O O O O O O O Si O O O O O Si O O O O O O O O O O Si Si Si O Si O O O Si O O O Si Si O O Si Si Si O Si O Si Si O O Si O Si Si O Hf O O O O O O O Hf Hf O O O Hf Hf O Hf O O O Hf Hf O Hf O O O Hf O O O O O O Hf O O O O Hf O O Hf O Hf Hf O O O O Hf O Hf O O O O O Hf O Hf Hf O Hf Hf O Hf O Hf O O O O O O O W W O Y O W W O Y O O W O O O O O O O O O W O O", "tags": "10010001001010111010110111011000110111100011001000000010111011111011000022212112122111212112221111111212121121222111112212211211122222122122212211111111111111111111111111111", "positions_angstrom": [[1.878, 2.634, 9.932], [7.977, 2.748, 6.688], [0.426, 9.484, 7.27], [2.566, 10.325, 12.991], [2.584, 2.646, 5.561], [4.185, 0.449, 6.022], [9.515, 9.741, 5.084], [1.478, 5.709, 9.574], [2.039, 4.202, 7.587], [7.746, 1.691, 7.884], [0.064, 9.887, 12.105], [6.371, 1.012, 7.427], [2.438, 1.22, 9.322], [0.568, 9.525, 5.644], [5.899, 4.707, 12.697], [5.306, 5.101, 9.461], [1.584, 5.941, 11.156], [9.56, 9.828, 8.058], [6.235, 10.45, 10.214], [1.297, 8.131, 5.147], [8.566, 6.147, 9.945], [4.009, 0.79, 9.446], [8.597, 4.931, 5.447], [8.567, 8.243, 11.597], [7.524, 2.126, 9.43], [1.018, 3.072, 11.275], [0.085, 3.268, 6.059], [7.806, 2.183, 14.605], [5.528, 6.434, 10.35], [8.351, 9.051, 7.303], [9.152, 0.88, 7.888], [5.559, 10.349, 6.68], [4.005, 2.779, 12.672], [0.229, 6.746, 11.504], [2.138, 6.81, 7.322], [1.709, 0.131, 10.299], [9.621, 9.473, 9.618], [6.552, 2.346, 11.782], [1.646, 4.474, 11.846], [9.245, 4.48, 8.031], [2.243, 1.184, 7.713], [7.773, 6.522, 7.398], [9.11, 6.726, 11.352], [4.442, 7.368, 11.142], [9.147, 3.828, 6.522], [1.614, 5.299, 5.264], [5.211, 3.404, 11.916], [8.038, 7.598, 5.061], [1.598, 0.23, 5.311], [6.657, 4.666, 8.658], [1.607, 3.85, 6.069], [4.051, 5.562, 8.58], [10.165, 6.702, 6.427], [6.602, 9.758, 5.54], [7.106, 1.21, 10.692], [1.216, 6.734, 5.987], [1.254, 1.824, 12.336], [5.134, 7.404, 12.597], [4.906, 9.932, 9.433], [2.69, 1.112, 6.144], [5.568, 6.134, 13.49], [2.961, 6.749, 11.4], [9.267, 9.652, 11.191], [4.283, 8.761, 10.355], [1.458, 0.193, 11.926], [8.066, 5.465, 8.578], [4.877, 3.853, 10.398], [8.359, 0.502, 11.448], [8.619, 6.443, 6.025], [5.19, 9.317, 7.912], [2.451, 5.576, 8.335], [8.099, 9.102, 5.691], [5.586, 3.891, 23.122], [4.116, 7.391, 24.509], [2.821, 2.144, 24.884], [4.24, 5.634, 21.067], [5.263, 9.141, 24.934], [6.997, 5.653, 21.283], [0.483, 2.279, 17.534], [8.116, 3.892, 22.932], [7.101, 3.965, 19.344], [6.703, 5.641, 23.412], [1.452, 2.144, 23.409], [1.874, 0.529, 19.268], [1.893, 3.819, 19.191], [4.146, 9.526, 16.16], [1.453, 9.143, 23.407], [0.518, 5.515, 19.513], [0.014, 2.141, 24.936], [3.149, 0.364, 20.843], [6.882, 6.623, 14.284], [2.822, 9.146, 24.882], [2.82, 5.647, 24.883], [4.116, 0.391, 24.512], [8.436, 3.875, 20.863], [6.998, 2.222, 21.254], [3.187, 3.848, 20.773], [4.326, 2.002, 20.772], [4.612, 3.921, 19.263], [1.436, 3.265, 15.091], [5.808, 9.079, 19.573], [2.866, 7.393, 22.924], [1.512, 7.37, 19.418], [5.261, 5.64, 24.934], [3.184, 6.643, 16.904], [8.071, 5.644, 24.888], [9.831, 0.47, 19.318], [5.939, 2.29, 19.462], [0.336, 3.893, 23.122], [7.016, 9.06, 21.277], [0.337, 7.393, 23.121], [0.015, 9.143, 24.934], [9.367, 7.392, 24.514], [5.063, 1.434, 14.843], [1.774, 2.168, 21.282], [5.693, 5.618, 19.626], [9.524, 8.951, 20.667], [0.616, 9.316, 19.289], [4.115, 3.89, 24.512], [8.116, 0.392, 22.93], [1.725, 9.218, 21.179], [8.073, 2.144, 24.889], [8.118, 7.391, 22.93], [0.434, 2.143, 19.667], [1.766, 5.539, 21.199], [6.704, 2.143, 23.414], [4.294, 9.204, 21.014], [6.892, 8.876, 17.561], [4.565, 7.405, 19.338], [2.866, 0.393, 22.926], [5.588, 0.393, 23.122], [9.369, 0.391, 24.513], [0.338, 0.392, 23.118], [1.452, 5.644, 23.408], [3.074, 7.394, 20.766], [5.263, 2.142, 24.939], [6.704, 9.142, 23.412], [8.411, 0.327, 20.805], [5.59, 7.392, 23.121], [9.366, 3.892, 24.516], [8.072, 9.145, 24.887], [8.479, 7.248, 20.909], [2.864, 3.893, 22.928], [0.014, 5.643, 24.937], [5.899, 4.062, 15.491], [8.413, 6.63, 16.346], [7.127, 7.349, 19.348], [9.638, 5.62, 21.16], [5.716, 5.825, 17.479], [8.303, 7.786, 17.741], [4.337, 5.511, 16.392], [4.361, 0.01, 18.783], [2.925, 1.647, 14.126], [9.92, 3.244, 11.251], [6.332, 2.365, 15.621], [8.707, 6.223, 14.508], [1.776, 9.241, 17.493], [8.51, 3.418, 12.812], [0.735, 5.049, 17.23], [9.499, 2.097, 21.162], [3.181, 10.328, 17.312], [9.293, 4.552, 14.592], [6.889, 0.392, 19.494], [9.371, 6.727, 18.948], [3.446, 3.952, 16.786], [4.374, 5.936, 14.571], [6.311, 2.0, 17.384], [8.514, 5.724, 12.5], [9.636, 8.917, 17.66], [2.752, 1.374, 16.474], [1.536, 3.525, 16.832], [9.832, 3.841, 19.378], [9.905, 7.379, 14.172]]}, "structure_after_r2SCAN": {"cell_angstrom": [10.5, 10.5, 30.0], "elements": "O O O O O O O O O Si O O Si Si O Si Si Si O O O O O O O Si O O O O O Si O O O O O O O O O O Si Si Si O Si O O O Si O O O Si Si O O Si Si Si O Si O Si Si O O Si O Si Si O Hf O O O O O O O Hf Hf O O O Hf Hf O Hf O O O Hf Hf O Hf O O O Hf O O O O O O Hf O O O O Hf O O Hf O Hf Hf O O O O Hf O Hf O O O O O Hf O Hf Hf O Hf Hf O Hf O Hf O O O O O O O W W O Y O W W O Y O O W O O O O O O O O O W O O", "tags": "10010001001010111010110111011000110111100011001000000010111011111011000022212112122111212112221111111212121121222111112212211211122222122122212211111111111111111111111111111", "positions_angstrom": [[2.05, 2.604, 9.96], [7.977, 2.748, 6.688], [0.426, 9.484, 7.27], [2.731, 10.123, 12.856], [2.584, 2.646, 5.561], [4.185, 0.449, 6.022], [9.515, 9.741, 5.084], [1.538, 5.669, 9.612], [2.039, 4.202, 7.587], [7.746, 1.691, 7.884], [0.15, 9.864, 12.088], [6.371, 1.012, 7.427], [2.508, 1.182, 9.311], [0.568, 9.525, 5.644], [6.041, 4.668, 12.701], [5.304, 5.086, 9.479], [1.675, 5.891, 11.193], [9.56, 9.828, 8.058], [6.316, 10.413, 10.186], [1.297, 8.131, 5.147], [8.61, 6.142, 9.931], [4.069, 0.742, 9.441], [8.597, 4.931, 5.447], [8.672, 8.178, 11.628], [7.556, 2.115, 9.434], [1.21, 2.99, 11.325], [0.085, 3.268, 6.059], [8.143, 1.81, 14.563], [5.568, 6.408, 10.37], [8.351, 9.051, 7.303], [9.152, 0.88, 7.888], [5.559, 10.349, 6.68], [4.202, 2.67, 12.768], [0.316, 6.701, 11.503], [2.138, 6.81, 7.322], [1.752, 0.082, 10.244], [9.637, 9.444, 9.611], [6.661, 2.308, 11.785], [1.774, 4.424, 11.883], [9.245, 4.48, 8.031], [2.243, 1.184, 7.713], [7.773, 6.522, 7.398], [9.2, 6.653, 11.349], [4.525, 7.329, 11.224], [9.147, 3.828, 6.522], [1.614, 5.299, 5.264], [5.334, 3.374, 11.957], [8.038, 7.598, 5.061], [1.598, 0.23, 5.311], [6.657, 4.666, 8.658], [1.607, 3.85, 6.069], [4.051, 5.562, 8.58], [10.165, 6.702, 6.427], [6.602, 9.758, 5.54], [7.175, 1.169, 10.688], [1.216, 6.734, 5.987], [1.49, 1.722, 12.349], [5.224, 7.304, 12.683], [4.961, 9.886, 9.455], [2.69, 1.112, 6.144], [5.777, 6.06, 13.557], [3.038, 6.718, 11.447], [9.34, 9.6, 11.2], [4.387, 8.725, 10.421], [1.579, 0.105, 11.883], [8.066, 5.465, 8.578], [4.925, 3.842, 10.453], [8.425, 0.457, 11.45], [8.619, 6.443, 6.025], [5.19, 9.317, 7.912], [2.451, 5.576, 8.335], [8.099, 9.102, 5.691], [6.096, 3.277, 23.184], [4.626, 6.777, 24.571], [3.331, 1.53, 24.946], [4.723, 5.024, 21.138], [5.773, 8.527, 24.997], [7.488, 5.048, 21.341], [0.896, 1.698, 17.612], [8.626, 3.278, 22.994], [7.576, 3.365, 19.399], [7.213, 5.027, 23.475], [1.962, 1.53, 23.471], [2.337, -0.069, 19.326], [2.367, 3.198, 19.228], [4.511, 9.006, 16.112], [1.963, 8.529, 23.469], [0.98, 4.921, 19.563], [0.524, 1.527, 24.998], [3.614, -0.235, 20.903], [7.151, 6.541, 14.266], [3.332, 8.532, 24.944], [3.33, 5.033, 24.945], [4.626, -0.223, 24.574], [8.914, 3.274, 20.925], [7.481, 1.609, 21.294], [3.663, 3.241, 20.819], [4.809, 1.381, 20.776], [5.079, 3.335, 19.313], [1.763, 2.731, 15.168], [6.259, 8.491, 19.633], [3.376, 6.779, 22.987], [1.961, 6.78, 19.493], [5.771, 5.026, 24.997], [3.605, 6.107, 17.157], [8.58, 5.03, 24.95], [10.29, -0.127, 19.39], [6.415, 1.704, 19.484], [0.846, 3.28, 23.185], [7.494, 8.479, 21.329], [0.847, 6.779, 23.184], [0.524, 8.529, 24.997], [9.877, 6.778, 24.577], [5.406, 1.021, 14.789], [2.268, 1.564, 21.343], [6.163, 5.02, 19.698], [9.99, 8.344, 20.71], [1.079, 8.727, 19.338], [4.625, 3.276, 24.575], [8.626, -0.221, 22.992], [2.203, 8.619, 21.239], [8.582, 1.531, 24.952], [8.628, 6.778, 22.992], [0.9, 1.537, 19.738], [2.256, 4.919, 21.24], [7.214, 1.529, 23.477], [4.769, 8.619, 21.076], [7.312, 8.288, 17.643], [5.031, 6.803, 19.426], [3.376, -0.221, 22.988], [6.098, -0.221, 23.185], [9.879, -0.223, 24.575], [0.847, -0.221, 23.181], [1.961, 5.03, 23.471], [3.542, 6.789, 20.832], [5.773, 1.528, 25.001], [7.214, 8.528, 23.474], [8.862, -0.262, 20.857], [6.1, 6.778, 23.184], [9.876, 3.278, 24.578], [8.582, 8.531, 24.95], [8.958, 6.647, 20.971], [3.374, 3.279, 22.99], [0.523, 5.029, 24.999], [6.224, 3.641, 15.415], [8.746, 6.151, 16.329], [7.58, 6.765, 19.418], [10.128, 5.036, 21.214], [6.145, 5.238, 17.545], [8.73, 7.203, 17.812], [4.733, 5.046, 16.476], [4.792, -0.639, 18.772], [3.264, 1.297, 14.129], [10.11, 3.086, 11.264], [6.675, 1.947, 15.587], [8.954, 5.99, 14.448], [2.186, 8.702, 17.512], [8.709, 3.161, 12.814], [1.172, 4.467, 17.326], [9.978, 1.495, 21.232], [3.595, 9.788, 17.316], [9.553, 4.312, 14.472], [7.342, -0.191, 19.519], [9.8, 6.1, 18.971], [3.85, 3.456, 16.756], [4.714, 5.731, 14.732], [6.704, 1.536, 17.345], [8.679, 5.577, 12.46], [10.055, 8.341, 17.733], [3.176, 0.881, 16.533], [1.954, 2.938, 16.913], [10.308, 3.243, 19.462], [10.172, 7.145, 14.198]]}, "run_times": ["melt and quench of 2 cells with the learned potential PET-MAD, 64 runs (173 atoms): 2,105 to 6,368 s each on 4 vCPUs (AMD EPYC, Intel Xeon).", "r²SCAN relaxation, 128 runs (173 atoms): 142 to 796 s each on 16 vCPUs (AMD EPYC, Intel Xeon).", "HSE06 single point, 4 runs (173 atoms): 520 to 941 s each on 16 vCPUs (AMD EPYC, Intel Xeon)."]}